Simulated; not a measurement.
{"formula": "WO3", "space_group": "P2_1/c", "property": "an insulator's quasiparticle gap, as photoemission measures it", "method": {"name": "a repeat of G₀W₀, starting from the crystal as relaxed in r²SCAN", "program": "VASP 6.6.1", "settings": {"start": "r²SCAN"}, "as_run": ["G₀W₀ was repeated only on a coarser k-mesh and with the smaller bases, with no estimate of the repeat's own error. The corrections for finer meshes and for the largest basis are our DFT code's in both results, and are unchecked."], "by_quantity": ["band gap, least direct gap: G₀W₀ from r²SCAN"], "the_first_calculation_in_general": "One step of many-body perturbation theory corrects a starting functional's band edges for screened exchange and correlation. Excitons, phonons and spin–orbit coupling, which usually lower absorption edges, are left out. Started from r²SCAN it averaged 0.1 eV above 24 simple solids' measured gaps, and started from HSE06 0.3, scattering by 0.2. From r²SCAN, shallow filled d levels left gaps too narrow, by 1.4 eV in CuCl and 0.5 in ZnO, probably partly because our basis is incomplete. Our DFT code calculates the quasiparticle levels. Our own scripts extrapolate them in plane waves and k-points, interpolate the corrections onto the crystal's denser bands, and for heavy atoms may estimate spin–orbit coupling from its effect in r²SCAN."}, "notes": ["VASP repeated G₀W₀ from r²SCAN on the ground state's structure, with its own PAW files, on 2 k-points. VASP also repeated the runs that extrapolate the basis, up to a cutoff of 165 eV in the screening, on a coarse mesh. The corrections for finer meshes and higher cutoffs are our DFT code's."], "caution": "Some of these results are doubtful; see the notes after them.", "structure": {"cell": {"a": 7.341, "b": 7.554, "c": 10.603, "beta": 133.12}, "sites": [["W", "4e", 0.0331, 0.0301, 0.2807], ["W", "4e", 0.4688, 0.5255, 0.7168], ["O", "4e", 0.0229, 0.2406, 0.7353], ["O", "4e", 0.2134, 0.0106, 0.9951], ["O", "4e", 0.2238, 0.0355, 0.5055], ["O", "4e", 0.2787, 0.5339, 0.2787], ["O", "4e", 0.2801, 0.5336, 0.7807], ["O", "4e", 0.5026, 0.7405, 0.2206]], "relaxed_in": "r²SCAN", "starting_structure": "a measured one from the Crystallography Open Database"}, "values": {"band_gap_by_G₀W₀_from_r²SCAN_in_eV": 3.2, "least_direct_gap_by_G₀W₀_from_r²SCAN_in_eV": 3.2, "excess_of_the_least_direct_gap_over_the_band_gap_by_G₀W₀_from_r²SCAN_in_eV": 0}, "notes_on_the_results": {"notes": ["Band gap by G₀W₀: 3.20 eV with VASP's runs in place of those of our DFT code, against 3.12 from our DFT code alone.", "G₀W₀ was repeated only on a coarser k-mesh and with the smaller bases, with no estimate of the repeat's own error. The corrections for finer meshes and for the largest basis are our DFT code's in both results, and are unchecked."]}, "run_times": {"this_calculation": ["VASP, G₀W₀@r²SCAN quasiparticle energies with their ground state, 2 runs (32 atoms, 2 k-points): 15 min (1,104 bands, 100 eV screening cutoff) and 18 min (1,184 bands, 105 eV screening cutoff) on 16 vCPUs (Intel Xeon).", "VASP, G₀W₀@r²SCAN quasiparticle energies with their ground state (32 atoms, 2 k-points, 2,220 bands, 165 eV screening cutoff): 21 min on 60 vCPUs (Intel Xeon).", "Together these used 30 vCPU-hours."]}}